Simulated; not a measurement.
{"formula": "NaPbNpCl6", "space_group": "P-31c", "property": "band gap", "method": {"name": "HSE06, without phonons or spin–orbit coupling", "program": "dft", "known_error": "We have no test on such magnets, and in our tests on four magnetic dioxides of actinides HSE06 missed the measured gap by 0.3 eV on average."}, "notes": ["Whether the gap is direct is judged in the zone of the magnetic cell, which is twice as large as the crystal's primitive cell and folds its bands.", "Spin–orbit coupling, which is left out, splits a partly filled f shell, and may change this gap markedly.", "The remaining notes are on the crystal's structure and ground state.", "A partly filled 5f shell has several states in r²SCAN, and a calculation can end in one that is up to 0.1 eV per atom above the lowest, with another gap and another ranking of the magnetic orders.", "The ground state's moments on neptunium are the spins alone, without the orbital moments that spin–orbit coupling brings. The real moments on neptunium, and their order, may be quite different, or they may vanish.", "r²SCAN puts the filled 5f levels of neptunium too high and the empty ones too low, so the real gap may be much wider than r²SCAN's, as it was by 1.5 to 2 eV in our tests of three dioxides.", "r²SCAN+rVV10 can choose the wrong magnetic order, or give one to a crystal that really has none."], "caution": "The crystal's structure or ground state is in some doubt; see the notes after the results.", "structure": {"cell": {"a": 7.2, "c": 11.774}, "sites": [["Na", "2b", 0, 0, 0], ["Pb", "2c", "1/3", "2/3", 0.25], ["Np", "2d", "2/3", "1/3", 0.25], ["Cl", "12i", 0.0151, 0.3452, 0.6227]], "relaxed_in": "r²SCAN+rVV10", "starting_structure": "a calculated one from the Alexandria database"}, "values": {"band_gap_eV": 3.72, "gap_type": "direct", "least_direct_gap_eV": 3.72, "band_gap_with_spin_orbit_eV": null}, "ground_state": {"method": "r²SCAN+rVV10", "program": "dft", "energy_above_hull_meV_per_atom": 86, "band_gap_eV": 1.88, "band_gap_with_spin_orbit_eV": 1.21, "magnetic_order": "antiferromagnetic"}, "notes_on_the_results": {"notes": ["HSE06 with spin–orbit coupling isn't set up here for magnets. The change that the coupling makes in r²SCAN+rVV10 would leave a gap of 3.05 eV, but what it does to this partly filled shell there needn't hold in HSE06.", "The remaining notes are on the crystal's structure and ground state.", "In its magnetic order, a distortion strains the crystal by up to 0.5% and shifts atoms by up to 0.02 Å, which is averaged out in the structure that is given.", "The ground state's band edges weren't searched for again with spin–orbit coupling, so its gap with that may be too wide."]}, "run_times": {"this_property": ["HSE06 single point with band energies, 2 runs (36 atoms, 6 k-points, bands at 6 k-points, spin-polarised): 18 min to 1.7 h each on 32 vCPUs (Intel Xeon).", "PBEsol+U single point, 2 runs (36 atoms, 4 k-points, spin-polarised): 1.8 to 11 min each on 4 vCPUs (Intel Xeon).", "PBEsol+U search for the lowest filling of the orbitals (36 atoms, 4 k-points, spin-polarised, light settings): 17 min on 4 vCPUs (Intel Xeon).", "Together these used 66 vCPU-hours."]}}